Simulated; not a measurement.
{"title": "A matched pair for the selective deposition of Ru: Ru(tmm)(CO)₃, with no inhibitor, on O-covered W and on SiO₂", "precursor": "Ru(tmm)(CO)₃ [tricarbonyl(trimethylenemethane)ruthenium]", "co-reactant": "H₂ [hydrogen]", "series": ["Selective deposition: Ru(tmm)(CO)₃ [tricarbonyl(trimethylenemethane)ruthenium], with no inhibitor, on two surfaces. The first is each member in turn, and the second is amorphous SiO₂ with 4.1 OH per nm²", "Selective deposition: each precursor, with no inhibitor, on two surfaces. The first is W(110), with half a layer of O in threefold hollows (2×1), and the second is amorphous SiO₂ with 4.1 OH per nm²"], "method": "Plane-wave PAW DFT, on periodic slabs. Learned potentials quenched any glass and proposed the poses and paths, and r²SCAN+rVV10 refined the lowest, so it gives the structures, bond lengths and charges. The other functionals' energies are single points on those structures, with hybrids only where the slab has a gap. A lower pose or path may exist, and only a few sorts of first reaction were searched.", "known_errors": "Such calculations failed our test of whether they predict a measured selectivity. A kinetic rule, which we fixed beforehand, turned their energies into a call of growth on one surface, on the other, or with no selectivity. It was right for 22 of 50 published cases (44%), where always saying “no selectivity” is right for 25. Of the 25 selective cases it got 6 and had 3 backwards, and it called 9 of the other 25 selective. Where all the functionals agreed it was right for 19 of 38. On 24 further cases it got 11, as does that same guess. This tests the slabs, the energies and that rule together, and says nothing of any one energy's accuracy. The simpler comparisons of rates that are given here weren't tested themselves, and neither they nor the methods' agreement should be read as a forecast of whether or where a film grows. Each surface is one small, ideal patch, which is taken to stay as it is. A rate is that of the most reactive site that was found, however scarce, so a face with few such sites can seem as reactive as one with many. Steps, grain boundaries, dirt, later reactions, the precursor's decomposition in the gas and the growth of nuclei are left out, so a ratio of first steps' rates isn't a film's selectivity. This method's transition states missed our check against measurements: r²SCAN+rVV10 put 18 of 19, mostly of small molecules on silicon and metals, lower against the gas than experiments do, and was off by 0.38 eV on average (76% of their mean size, or 3.7 decades in a rate at 250 °C), and rev-vdW-DF2 by 0.30 eV (59%). A second check judged r²SCAN+rVV10's mean errors by pass marks that we fixed beforehand. Its measurements are mostly of small molecules, and its desorptions mostly of weakly bound ones, near 200 K. The 55 free-energy barriers to desorption from metals were 22% off, mostly too high, which passes, but is no better than guessing one value for all (rev-vdW-DF2 was 30% off, mostly too low, and misses). Without Au and Ag r²SCAN+rVV10's error is 32%, which would miss. The 31 on bare oxides and graphite were 18% off, which passes (rev-vdW-DF2 was 29% off, and misses). The 20 prefactors of desorption were 1.5 decades off, mostly too high, which only just passes, but is no better than guessing one value for all. The 16 free-energy barriers to a first reaction on metals were 26% off, mostly too low, which misses (rev-vdW-DF2 was 26% off, mostly too low, and misses). The 14 free-energy barriers to a layer's decomposition on metals were 51% off, mostly too high, which misses, and is no better than guessing one value for all (rev-vdW-DF2 was 50% off, and misses). The worst was four times too high, in a perfect layer that left its fragments no free site, and 3 more layers gave no value. The 10 chances that a precursor reacts at a collision were 4.2 decades off, too high in 8, which misses, and is no better than guessing one value for all (rev-vdW-DF2 was 4.0 decades off, too high in 8, and misses). About half of those references are our estimates from the dose that saturates a face, whereas the calculation is for its best site. The 12 chances that H₂ or CH₄ reacts at a collision with a metal were 1.6 decades off, too high in 12, which passes (rev-vdW-DF2 was 1.0 decades off, too high in 10, and passes). The 43 full layers' densities were 27% off, which misses. On metals the outcome was right for 42 of 43 molecules that react on heating, and 18 of 27 that leave whole, which misses. Another 5 of its slowest cases hadn't ended. No rate was checked for a precursor of Mo, Ru or Hf, on a native oxide, or for any precursor on a layer. The SiO₂ slab isn't in its lowest form. The values here count from the slab as it was prepared, unless they say otherwise.", "definitions": "Energies are electronic ones, in eV, with no zero-point term. A binding energy, a top and a reaction energy count from the surface and the molecule apart, and are negative where they lie lower. A reaction's top is its highest saddle, or what stands in for one, and its products may lie higher still. Its barrier is that top above the whole molecule's bound state, as it's given. No barrier was searched between that state and the gas or a path's start, so the desorption barrier is taken as the binding's size. A reaction's values are those of the site where its path was followed, and its product may lie lower at another. A table of the fastest reaction's rates takes each method's own fastest at each temperature. A star marks what is bound to the surface, and ·H a molecule or ligand that has taken up a hydrogen.", "rates": {"about": "Rates are by transition-state theory, from each named method's energies on r²SCAN+rVV10's structures, with a value for each temperature. The spread is the range of the methods' logarithms. rev-vdW-DF2 and optB88-vdW are close kin, so their agreement shows little. Gases are ideal, with their translation, rigid rotation, symmetry number and spin. Calculated vibrations are r²SCAN+rVV10's harmonic ones, of the whole molecule and of the surface's light atoms that it engages. A small imaginary one counts as real, and any under 50 cm⁻¹ is raised to that. Estimated vibrations come from a rule of ours, which turns a gas's rigid motions into soft vibrations and is fitted to calculated ones, so their prefactors are only typical ones. On 919 calculated states, most of them outside that fit, it misses the free energy's thermal part by 12% on average (about 13-fold in a rate at 280 °C), and by far more with bulky ligands, so it's shifted to match a like calculated state where there is one. Where H₂ meets a precursor's fragment, the estimate for a top or an added product is instead the median of the like calculated ones, which misses those by 7% on average. Every site is taken to cover 0.2 nm², to match the calculated one, to ignore its neighbours and to trap each molecule that strikes it while it's empty. Desorption follows from that by detailed balance. “At once” marks a constant over kT/h, about 10¹³ s⁻¹, where this theory fails and no spread is given. A reaction's rate is how fast an unreacted site is converted for good, if that were its only reaction. A product can fall back until its by-product leaves, or until a further step uses it up, which is assumed to take a second. Only the time that a site spends unreacted is counted, so a rate can exceed that step's. An H atom that splits off an arriving molecule on a metal is assumed not to return. The rate includes the wait for a molecule, so it can't exceed the collisions, and methods that all reach that limit may still differ on the barrier. Tunnelling, other conformers and a weakly bound molecule's free gliding are left out, so the spread isn't the whole error. These are single steps on an ideal face, and not rates of growth.", "celsius": [150, 250, 350], "pressures_Pa": {"precursor": 10, "co-reactant": 100}}, "surfaces": {"O-covered W": {"is": "W(110), with half a layer of O in threefold hollows (2×1)", "work_function_eV": {"r²SCAN+rVV10": 5.13}}, "SiO₂": {"is": "amorphous SiO₂ with 4.1 OH per nm²", "note": "This is one patch of 1.5 nm² of one glass, whose sites differ from each other and from other patches'. It has strained small rings, and hollows about 5 Å deep.", "its_form_here": "These are the values of another form of the surface, 0.02 eV below the prepared one in r²SCAN+rVV10, to which it relaxed once a molecule was taken off.", "slab's_band_edges_from_the_vacuum_eV": {"r²SCAN+rVV10": {"highest_filled": -7.92, "lowest_empty": -1.73}, "HSE06-D3(BJ)": {"highest_filled": -8.86, "lowest_empty": -1.55}}}}, "precursor_on_the_clean_surfaces": {"O-covered W": {"cell": "1.13 nm², 72 atoms before the gas, 3×3 k-points and 540 eV", "doubts": ["Some of these results are doubtful; see the notes after them."], "whole_molecule": {"held_by": "3 bonds between its C and the face's W, 3 bonds between its O and the face's W and 1 bond between its Ru and the face's W", "shortest_distances_Å": {"its C to the face's W": 2.18, "its O to the face's W": 2.1, "its Ru to the face's W": 3.07}, "its_most_stretched_bond": "C–O, by 21%", "bader_charge_of_the_bound_molecule_e": -1.36, "binding_energy_eV": {"r²SCAN+rVV10": -1.16, "rev-vdW-DF2": -0.77, "optB88-vdW": -0.75, "spread": "0.41 eV (35%)"}, "vibrations": "calculated", "desorption": {"log10_prefactor_per_second_at_250_C": 19.5, "log10_rate_constant_per_second": {"r²SCAN+rVV10": [6.1, 8.7, 10.4], "rev-vdW-DF2": [10.8, 12.5, "at once"], "optB88-vdW": [11.0, 12.6, "at once"], "spread": [4.9, 3.9, null]}}}, "fastest_reaction_by_r²SCAN+rVV10_at_250_C": {"equation": "Ru(tmm)(CO)₃ → Ru(CO)₃* + tmm*", "doubts": ["Some of these results are doubtful; see the notes after them."], "sort": "scission of its Ru–tmm bond", "lengths_at_its_top_Å": {"Ru–C, parting": 2.18}, "bader_charge_of_the_gas's_atoms_at_its_end_e": -0.6, "barrier_eV": {"r²SCAN+rVV10": 1.17, "rev-vdW-DF2": 0.99, "optB88-vdW": 0.84, "spread": "0.33 eV (28%)"}, "top_eV": {"r²SCAN+rVV10": 0.01, "rev-vdW-DF2": 0.22, "optB88-vdW": 0.09, "spread": "0.21 eV"}, "reaction_energy_eV": {"r²SCAN+rVV10": -2.47, "rev-vdW-DF2": -1.96, "optB88-vdW": -1.99, "spread": "0.51 eV (21%)"}, "vibrations": "calculated", "log10_prefactor_per_second_at_250_C": 14.7, "notes_on_the_results": {"doubts": ["One of its bonds parts where no saddle was located, so its saddle is that of another stage.", "Its saddle is very loose, or another motion's.", "Its reaction energy is that of a lower form of the product, to which no way was calculated."]}}, "log10_rate_of_the_fastest_reaction_per_site_per_second": {"r²SCAN+rVV10": [1.4, -1.2, -1.1], "rev-vdW-DF2": [-3.7, -3.3, -2.9], "optB88-vdW": [-2.2, -2.0, -1.8], "spread": [5.1, 2.1, 1.8]}, "other_reactions": [{"equation": "Ru(tmm)(CO)₃ → Ru(tmm)(CO)₂* + CO*", "doubts": ["Some of these results are doubtful; see the notes after them."], "r²SCAN+rVV10": {"top_eV": -0.91, "reaction_energy_eV": -1.45}, "notes_on_the_results": {"doubts": ["At 250 °C its product mostly falls back.", "Another proposed path, which might be lower, came to nothing in DFT.", "Its saddle is very loose, or another motion's."]}}, {"equation": "Ru(tmm)(CO)₃ → C₇H₅O₃Ru* + H*, by C–H scission, on the face's metal atoms", "doubts": ["Some of these results are doubtful; see the notes after them."], "r²SCAN+rVV10": {"top_eV": 0.01, "reaction_energy_eV": -1.25}, "notes_on_the_results": {"doubts": ["Its saddle is very loose, or another motion's."]}}], "notes_on_the_results": {"doubts": ["The bound molecule has a bond far longer than in the gas (C–O, by 21%), so it's only loosely called whole.", "The lowest pose, at -1.60 eV in r²SCAN+rVV10, has one of the molecule's own bonds open. It isn't taken as the bound molecule, as a reaction's path opens such a bond on its way. That can be easy, and a molecule that settles in that pose is held more firmly, and may face higher barriers, than is given."]}}, "SiO₂": {"cell": "1.45 nm², 101 atoms before the gas, 1×1 k-points and 540 eV", "whole_molecule": {"held_by": "1 hydrogen bond between its O and the face's H", "shortest_distances_Å": {"its O to the face's H": 2.04}, "bader_charge_of_the_bound_molecule_e": 0.04, "binding_energy_eV": {"rev-vdW-DF2": -0.73, "optB88-vdW": -1.06, "HSE06-D3(BJ)": -0.93, "ωB97M-V": -0.89}, "vibrations": "calculated", "desorption": {"log10_prefactor_per_second_at_250_C": 17.6, "log10_rate_constant_per_second": {"r²SCAN+rVV10": [8.8, 10.5, 11.6], "rev-vdW-DF2": [10.3, 11.7, 12.7], "optB88-vdW": [6.3, 8.5, 9.9], "HSE06-D3(BJ)": [7.9, 9.8, 11.0], "ωB97M-V": [8.4, 10.2, 11.4], "spread": [4.0, 3.2, 2.8]}}}, "fastest_reaction_by_r²SCAN+rVV10_at_250_C": {"equation": "O–H* + Ru(tmm)(CO)₃ → O–Ru(CO)₃(tmm·H)*", "doubts": ["Some of these results are doubtful; see the notes after them."], "sort": "addition of the face's O–H to its tmm ligand and its Ru", "lengths_at_its_top_Å": {"O–H, parting": 1.51, "H–C, forming": 1.3, "Ru–O, forming": 3.41}, "bader_charge_of_the_gas's_atoms_at_its_end_e": 0.73, "barrier_eV": {"r²SCAN+rVV10": 1.03, "rev-vdW-DF2": 0.96, "optB88-vdW": 0.96, "HSE06-D3(BJ)": 1.05, "ωB97M-V": 1.02, "spread": "0.09 eV (9%)"}, "top_eV": {"r²SCAN+rVV10": 0.17, "rev-vdW-DF2": 0.24, "optB88-vdW": -0.1, "HSE06-D3(BJ)": 0.12, "ωB97M-V": 0.13, "spread": "0.34 eV (200%)"}, "reaction_energy_eV": {"r²SCAN+rVV10": -1.23, "rev-vdW-DF2": -1.05, "optB88-vdW": -1.39, "HSE06-D3(BJ)": -1.19, "ωB97M-V": -1.33, "spread": "0.34 eV (28%)"}, "vibrations": "calculated", "log10_prefactor_per_second_at_250_C": 12.0, "notes_on_the_results": {"doubts": ["By r²SCAN+rVV10 at 250 °C its product mostly falls back, so its rate rests on the assumed further step, and would be higher if that is quicker.", "Its reaction energy is that of a lower form of the product, to which no way was calculated."]}}, "log10_rate_of_the_fastest_reaction_per_site_per_second": {"r²SCAN+rVV10": [-3.4, -3.8, -5.5], "rev-vdW-DF2": [-4.3, -5.5, -6.9], "optB88-vdW": [-0.3, -2.2, -4.2], "HSE06-D3(BJ)": [-2.8, -4.1, -5.8], "ωB97M-V": [-3.0, -3.0]}, "other_reactions": [{"equation": "Ru(tmm)(CO)₃ → Ru(tmm)(CO)₂* + CO", "doubts": ["Some of these results are doubtful; see the notes after them."], "r²SCAN+rVV10": {"top_eV": 1.03, "reaction_energy_with_the_by_product_in_the_gas_eV": 0.93}, "notes_on_the_results": {"doubts": ["Its saddle is very loose, or another motion's."]}}]}}, "co_reactant_on_the_clean_surface": {"O-covered W": {"cell": "1.13 nm², 72 atoms before the gas, 3×3 k-points and 540 eV", "whole_molecule": {"held_by": "no bond or hydrogen bond, going by distances", "shortest_distances_Å": {"its H to the face's W": 3.4}, "bader_charge_of_the_bound_molecule_e": 0.0, "binding_energy_eV": {"r²SCAN+rVV10": -0.06, "rev-vdW-DF2": -0.06, "optB88-vdW": -0.07, "spread": "0.01 eV"}, "vibrations": "calculated", "desorption": {"log10_prefactor_per_second_at_250_C": 11.5, "log10_rate_constant_per_second": {"r²SCAN+rVV10": [11.8, 11.7, 11.7], "rev-vdW-DF2": [11.8, 11.8, 11.7], "optB88-vdW": [11.6, 11.6, 11.6], "spread": [0.2, 0.2, 0.1]}}}, "fastest_reaction_by_r²SCAN+rVV10_at_250_C": {"equation": "H₂ → H* + H*", "doubts": ["Some of these results are doubtful; see the notes after them."], "sort": "a reaction in which its H–H bond parts", "lengths_at_its_top_Å": {"H–H, parting": 0.76}, "bader_charge_of_the_gas's_atoms_at_its_end_e": -0.85, "barrier_eV": {"r²SCAN+rVV10": 0.07, "rev-vdW-DF2": 0.11, "optB88-vdW": 0.13, "spread": "0.06 eV"}, "top_eV": {"r²SCAN+rVV10": 0.01, "rev-vdW-DF2": 0.06, "optB88-vdW": 0.05, "spread": "0.05 eV"}, "reaction_energy_eV": {"r²SCAN+rVV10": -1.09, "rev-vdW-DF2": -0.88, "optB88-vdW": -0.78, "spread": "0.31 eV (28%)"}, "vibrations": "calculated and estimated", "log10_prefactor_per_second_at_250_C": 10.4, "notes_on_the_results": {"doubts": ["By r²SCAN+rVV10 at 250 °C its H could return within a second, so its rate holds only if that H is carried off.", "Its saddle is very loose, or another motion's."]}}, "log10_rate_of_the_fastest_reaction_per_site_per_second": {"r²SCAN+rVV10": [4.2, 4.3, 4.4], "rev-vdW-DF2": [3.6, 3.8, 4.0], "optB88-vdW": [3.6, 3.9, 4.0], "spread": [0.6, 0.5, 0.4]}, "other_reactions": [{"equation": "H₂ → H* + H*, on the face's metal atoms", "r²SCAN+rVV10": {"top_eV": 0.0, "reaction_energy_eV": -1.1}}, {"equation": "H₂ → H* + H*, with one H going to the face's O", "doubts": ["Some of these results are doubtful; see the notes after them."], "r²SCAN+rVV10": {"top_eV": 0.83, "reaction_energy_eV": -0.19}, "notes_on_the_results": {"doubts": ["At 250 °C its product mostly falls back.", "Another proposed path, which might be lower, came to nothing in DFT."]}}]}}, "comparison": {"about": "These are calculated steps on ideal slabs, and no forecast of whether or where a film grows, even where the methods agree. A rule that we built on such steps called 22 of 50 published cases of selective deposition rightly (44%), where always saying “no selectivity” gets 25. What follows comes from the same states as the rates above. The precursor's uptake is how often an empty site gains it for at least a second. Where the bound molecule stays that long, every collision is assumed to count, less any that a calculated saddle before that state turns back. Otherwise it's the collisions times the chance of its likeliest reaction that leaves its central atom there. It has a range where a product can fall back or carry that atom off, or where the whole molecule, if it ignored its neighbours, would fill most sites but leaves within a second, as the further step that uses that state up takes a second or no time. Where r²SCAN+rVV10 has a by-product leave within that second, its calculated exit is the further step, and gives no range.", "log10_of_the_precursor's_uptake_on_O-covered W_over_that_on_SiO₂": {"r²SCAN+rVV10": ["4.8 to 7.6", "2.6 to 8.0", "1.7 to 9.4"], "rev-vdW-DF2": ["0.6 to 7.8", "0.5 to 7.9", "0.5 to 8.5"], "optB88-vdW": ["-2.0 to 4.0", "-1.5 to 4.9", "-1.1 to 6.0"], "spread": [6.8, 4.1, 3.4]}, "at_250_C": "By r²SCAN+rVV10, on O-covered W the precursor is taken up by reacting (Ru(tmm)(CO)₃ → Ru(CO)₃* + tmm*), at about 10^-1 s⁻¹, or at about 10^4 s⁻¹ if the product of another path (Ru(tmm)(CO)₃ → Ru(tmm)(CO)₂* + CO*), which can fall back, is used up at once. On O-covered W part of that reaction's way has no calculated top, so the rate may be too high. On O-covered W that reaction may have an easier way than the one that is given, so the rate may be too low. On SiO₂ the precursor is taken up by reacting (O–H* + Ru(tmm)(CO)₃ → O–Ru(CO)₃(tmm·H)*), at about 10^-4 s⁻¹. Its calculated uptake is at least tenfold faster on O-covered W by r²SCAN+rVV10, but left undecided between the two by rev-vdW-DF2 and optB88-vdW."}, "run_times": {"about": "Measured hours of all the calculations that this pair draws on, most of which other records share. A card is a GPU.", "programs": ["dft", "dft", "PET-MAD-S 1.6.0", "dft-python", "simple-dftd3 1.7"], "r²SCAN+rVV10": {"core_hours": 1574.48, "card_hours": 0.11}, "rev-vdW-DF2": {"core_hours": 124.56}, "optB88-vdW": {"core_hours": 108.17}, "HSE06-D3(BJ)": {"core_hours": 5.19, "card_hours": 0.09}, "ωB97M-V": {"core_hours": 29.33, "card_hours": 0.23}, "searches, and other runs": {"core_hours": 317.97, "card_hours": 0.2}}}